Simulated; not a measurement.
{"formula": "Rb2Rh(NO3)5·H2O", "space_group": "P-1", "property": "band gap", "method": {"name": "HSE06, without phonons or spin–orbit coupling, but for the values that name the coupling", "program": "dft", "known_error": "In our tests on 13 compounds of Ru, Rh or Os without moments, to which it gave under 2.3 eV, HSE06's gap was always wider than the measured one, by 0.35 eV on average."}, "notes": ["The nitrate ion also absorbs light near 4.1 eV, by an excitation within the ion, which a band gap leaves out (in water at 303 nm: Holliman et al., 2017, Sci. Rep. 7, 11105).", "If this gap lies between the filled and the empty d levels of Rh, excitations within that shell can absorb light far below it.", "Coordinates of k are in the reciprocal axes of the conventional cell."], "structure": {"cell": {"a": 7.293, "b": 8.622, "c": 11.991, "alpha": 80.48, "beta": 72.89, "gamma": 74.61}, "sites": [["Rb", "2i", 0.0185, 0.1844, 0.3068], ["Rb", "2i", 0.4593, 0.2762, 0.9041], ["Rh", "1a", 0, 0, 0], ["Rh", "1h", 0.5, 0.5, 0.5], ["N", "2i", 0.0112, 0.1944, 0.7709], ["N", "2i", 0.125, 0.6598, 0.9431], ["N", "2i", 0.313, 0.4476, 0.3245], ["N", "2i", 0.3677, 0.8496, 0.4373], ["N", "2i", 0.4056, 0.9075, 0.8461], ["H", "2i", 0.1849, 0.4208, 0.5454], ["H", "2i", 0.2339, 0.3809, 0.6674], ["O", "2i", 0.0154, 0.2077, 0.0525], ["O", "2i", 0.0346, 0.7742, 0.3223], ["O", "2i", 0.0732, 0.91, 0.1531], ["O", "2i", 0.1173, 0.5586, 0.8843], ["O", "2i", 0.1281, 0.2543, 0.7957], ["O", "2i", 0.2069, 0.3782, 0.4072], ["O", "2i", 0.2316, 0.4641, 0.6004], ["O", "2i", 0.25, 0.9776, 0.4627], ["O", "2i", 0.2518, 0.6428, 0.9948], ["O", "2i", 0.2952, 0.9757, 0.9423], ["O", "2i", 0.303, 0.461, 0.2235], ["O", "2i", 0.3302, 0.8748, 0.7775], ["O", "2i", 0.3628, 0.7323, 0.5233], ["O", "2i", 0.4165, 0.1174, 0.1649], ["O", "2i", 0.4425, 0.5132, 0.343], ["O", "2i", 0.4849, 0.8256, 0.3418]], "relaxed_in": "r²SCAN", "starting_structure": "a calculated one from the Materials Cloud three-dimensional crystals database, as copied in the data set Massive Atomic Diversity"}, "values": {"band_gap_eV": 4.64, "gap_type": "direct", "valence_top_at": "Γ", "conduction_bottom_at": "Γ", "least_direct_gap_eV": 4.64, "band_gap_with_spin_orbit_eV": 4.63}, "ground_state": {"method": "r²SCAN", "program": "dft", "energy_above_hull_meV_per_atom": 0, "band_gap_eV": 3.0, "magnetic_order": "none"}, "notes_on_the_results": {"notes": ["The valence bands are as high at the zone-boundary point k = (0, 0.5, 0.5), to within 0.01 eV.", "The gap with spin–orbit coupling is HSE06's, less the 0.01 eV that the coupling takes from the gap in r²SCAN on this structure."]}, "run_times": {"this_property": ["HSE06 single point with band energies (52 atoms, 12 k-points, bands at 7 k-points): 47 s on 32 vCPUs (AMD EPYC).", "r²SCAN+SOC single point with band energies (52 atoms, 18 k-points, with a search for the band edges over many further k-points): 44 s on 16 vCPUs (AMD EPYC).", "Together these used 37 vCPU-minutes.", "Of these, the runs added for a study of the band edges with spin–orbit coupling (methods run: r²SCAN+SOC) used 12 vCPU-minutes.", "A calculation may also rest on runs that weren't added for it."]}}